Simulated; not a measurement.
{"formula": "YCu7O12", "space_group": "Im-3", "property": "electronic permittivity and Born charges", "method": {"name": "HSE06 perturbation theory, with the ions held, on the structure from r²SCAN, in its magnetic order", "program": "dft", "known_error": "In our tests of HSE06 on 15 magnetic insulators, beside four in which it gave no value or didn't finish, the electronic permittivity was typically 6% from the measured one, and no crystal's mean error was much over 10%, except in two compounds of Eu, whose values were 20 and 51% too high."}, "notes": ["The structure's stability wasn't tested in HSE06.", "The remaining notes are on the crystal's structure and ground state.", "r²SCAN can choose the wrong magnetic order, or give one to a crystal that really has none."], "caution": "Some of these results are doubtful; see the notes after them.", "structure": {"cell": {"a": 7.227}, "sites": [["Y", "2a", 0, 0, 0], ["Cu", "6b", 0, 0.5, 0.5], ["Cu", "8c", 0.25, 0.25, 0.25], ["O", "24g", 0, 0.1691, 0.3075]], "relaxed_in": "r²SCAN", "starting_structure": "a calculated one from the Materials Project"}, "values": {"electronic_permittivity": null, "refractive_index": null, "principal_refractive_indices": null, "birefringence": null, "reflectance_below_the_gap": null, "electronic_polarisability_Å3_per_formula_unit": null, "electronic_permittivity_tensor": null, "born_charges_e": null}, "ground_state": {"method": "r²SCAN", "program": "dft", "energy_above_hull_meV_per_atom": 24, "magnetic_order": "antiferromagnetic"}, "notes_on_the_results": {"notes": ["The numbers that follow are only as calculated, and are too unsure to count as results. The response to a field didn't converge with the k-points of our usual mesh, and a run on a finer one gave no result.", "Electronic permittivity ε∞, with the ions held: 11.59. Well below the gap and above the vibrations, the mean gives a refractive index of 3.404.", "Born charges in e, as means over directions: Y +4.04, Cu1 +2.28 (principal values +0.30, +2.25 and +4.30), Cu2 +3.54, O −2.09 (principal values −2.94, −2.38 and −0.94).", "Where the gap without exact exchange is narrow or closed, as it is here, HSE06's electronic permittivity can be far off.", "The remaining notes are on the crystal's structure and ground state.", "Without a U, the gap in r²SCAN of a compound with moments on an open d shell can be several times too narrow."]}, "run_times": {"this_property": ["HSE06 single point (40 atoms, 3×3×3 k-mesh, spin-polarised): 74 s on 16 vCPUs (AMD EPYC).", "HSE06 DFPT permittivity and Born charges with their ground state (40 atoms, 3×3×3 k-mesh, spin-polarised): 25 min on 32 vCPUs (AMD EPYC).", "PBEsol+U single point, 6 runs (40 atoms, 32 k-points, spin-polarised): 23 to 62 s each on 4 vCPUs (AMD EPYC), summing to 4.7 min.", "PBEsol+U single point (40 atoms, 5×5×5 k-mesh, spin-polarised): 54 s on 16 vCPUs (Intel Xeon).", "PBEsol+U search for the lowest filling of the orbitals (40 atoms, 2×2×2 k-mesh, spin-polarised, light settings): 52 s on 4 vCPUs (AMD EPYC).", "PBEsol+U single point with band energies, 4 runs (40 atoms, 5×5×5 k-mesh, spin-polarised): from 15 s (bands at 25 k-points) to 28 s (bands at 33 k-points) on 16 vCPUs (AMD EPYC), summing to 90 s.", "HSE06 DFPT permittivity and Born charges with their ground state, unfinished (40 atoms, 5×5×5 k-mesh, spin-polarised): 10 h on 32 vCPUs (AMD EPYC).", "Together these used 335 vCPU-hours."]}}